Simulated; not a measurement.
{"fragment": "(CH3)3CNH2", "formula": "C4H11N", "covered_by": "CH2CHCHCH2*, 2 in the cell, or 2.0 a nm²", "face": "Ru(0001)", "about": "Part of a network of reactions for the thermal atomic layer deposition of Ru on itself. The slab was cut from the crystal at rev-vdW-DF2's lattice (a = 2.711, c = 4.276 Å), and is 6.4 Å thick, with its lowest 50% of atoms held. In rev-vdW-DF2's tests of this slab with Cl, CO and an adatom, a finer k-mesh than the energies' moved an energy of adsorption by up to 0.01 eV (0.5%), a wider cell (where the site was the same) by 0.01 eV (0.6%), and more held layers by 0.07 eV (3.3%), where the percentages are of those energies' mean size.", "method": "Plane-wave PAW DFT in our DFT code. rev-vdW-DF2 made the structures and vibrations, from starts that learned potentials proposed, and r²SCAN+rVV10, optB88-vdW and RPBE are single points on those structures. optB88-vdW is close kin to rev-vdW-DF2, so their agreement shows little. RPBE has no dispersion, so it binds large fragments too weakly, to the slab and to each other. A star marks what is adsorbed. Energies are electronic, with no zero-point energy unless they say so. PET-MAD ran with D3 dispersion. The slab is Ru64, with its lowest 32 atoms held, in a cell of 1.02 nm² by 25 Å, with a dipole correction. Its k-mesh is 2×2 shifted for structures and 3×3 shifted for energies, which are extrapolated from a Gaussian smearing of 0.2 eV. Each energy had a search for lower electronic states. rev-vdW-DF2's also tested for a magnet, and the other methods have spin only where it found one. In a bond or a structure the slab's atoms are marked (s) and the layer's (l), and z is from the slab's highest atom under the layer alone. Atoms count as bonded within 1.22 times the sum of their covalent radii plus 0.1 Å, and hollows of different stacking aren't told apart. Wavenumbers are with the slab held still, so by the reduced mass the stretch of a bond to one of its atoms is too low, by up to about half where that atom is much the lighter. The layer is held still too, so the stretch of a heavy atom's bond to one of its light atoms can be several times too low. The layer's copies are spectators, and whatever the equation names is added to them. Every structure has that same count, which stay whole on the slab but are arranged anew, and its energy is taken against the layer alone, as its own search arranged it, which needn't be the lowest way. What is added can squeeze the spectators into the rest of a small cell, which can cost more than on a wide face at this coverage. Only a metal atom that is added, bare or in a complex, may bond to spectators, and not if one of its ligands is their like. Any other bond to one counts as another species, and so as another step. Whether such a layer would form, or last at a process's temperature, isn't tested here.", "the_layer_alone_in_rev-vdW-DF2": {"copies_by_their_bonds": {"C to 1 Ru (×2); C to 2 Ru; C to 3 Ru": 2}}, "known_errors": ["Against 9 binding energies of H, O and small molecules on Ru, Rh and Ir, derived from measurements, the mean absolute error was 0.33 eV (29% of the mean size) in rev-vdW-DF2, 0.49 (43%) in r²SCAN+rVV10, 0.33 (29%) in optB88-vdW and 0.29 (25%) in RPBE. In rev-vdW-DF2, all of them were too strong. RPBE's error is mostly that of NH₃ and two alkanes, which it binds too weakly or not at all. In rev-vdW-DF2, 7 differences between them of over 0.2 eV (0.61 on average) were 25% off, and 100% had the right sign. So rev-vdW-DF2 missed our pass mark (0.2 eV and 25%, with differences under 50% off and 85% right in sign). Trends between faces are barely tested. No measured case had a halogen, a precursor or a large ligand, or was on Mo or a compound.", "That check is of clean faces. Among spectators only two values were checked, water's binding among O on Ru and CO's barrier to burning among O on Rh (with 0.44 of a layer, against the measured 0.5), and the mean absolute error was 0.18 eV (20% of the mean size) in rev-vdW-DF2, 0.33 (37%) in r²SCAN+rVV10, 0.18 (21%) in optB88-vdW and 0.27 (30%) in RPBE. These are too few for a pass.", "A lower arrangement may exist. A fragment that is no step's reactant has seldom had such a start.", "Of 161 random states and tops on covered faces, a search twice as long from another seed found one lower by over 0.1 eV for 29 (18%), by 1.12 eV at most, and only a higher one for 25. It found one for 1 of the 2 that had none.", "In 14 random cases with no spin in the narrower cells, VASP's r²SCAN+rVV10 gave the saddles' heights over their two ends within 0.008 eV of this program's on average (1.0% of their mean size), and 0.04 eV at worst."], "search": "The learned potential PET-MAD relaxed 72 starts, and then 32 changes to the lowest. Another learned potential relaxed the lowest again. DFT relaxed 4 of the proposed structures.", "reaction": "(CH3)3CNH2(g) → (CH3)3CNH2*", "its_energy_eV": {"covered": {"rev-vdW-DF2": -1.06, "r²SCAN+rVV10": -1.17, "optB88-vdW": -1.22, "RPBE": 0.18, "range": "1.40 eV, 154% of their mean size (0.16 eV without RPBE)", "signs": "differ, but only by RPBE's"}, "clean": {"rev-vdW-DF2": -1.44, "r²SCAN+rVV10": -1.65, "optB88-vdW": -1.48, "RPBE": -0.3}}, "rise_from_the_clean_face_eV": {"rev-vdW-DF2": 0.38, "r²SCAN+rVV10": 0.48, "optB88-vdW": 0.26, "RPBE": 0.48, "range": "0.22 eV, 55% of their mean size (0.22 eV without RPBE)", "signs": "agree"}, "in_rev-vdW-DF2": {"bonded": "N to 1 Ru", "bonded_on_the_clean_face": "N to 1 Ru", "bonds_to_the_slab_Å": {"N14–Ru(s)": [2.28]}, "own_bonds_Å": {"C1–C5": 1.54, "C5–C6": 1.52, "C5–C10": 1.52, "C5–N14": 1.5}, "bader_charge_e": 0.05, "bader_charges_e": {"C1": 0.02, "C5": 0.32, "C6": 0.0, "C10": 0.0, "N14": -0.96}, "work_function_eV": {"the_layer_alone": 3.98, "with_it": 3.34}, "wavenumbers_cm-1": "53 60 66 105 123 179 227 272 287 321 358 397 427 510 554 734 865 908 917 937 982 986 1049 1094 1179 1230 1294 1343 1347 1372 1411 1416 1422 1432 1451 1453 1544 2874 2882 2929 2958 2966 2993 2996 3000 3006 3251 3328", "to_the_nearest_spectators_Å": ["H12–H(l) 2.21", "H15–H(l) 2.49"], "structure_Å": "C1 0.00 0.00 4.74; H2 1.10 -0.06 4.73; H3 -0.37 -0.54 5.63; H4 -0.29 1.06 4.84; C5 -0.59 -0.61 3.46; C6 -0.14 -2.06 3.32; H7 -0.55 -2.51 2.40; H8 0.96 -2.14 3.25; H9 -0.47 -2.65 4.18; C10 -2.11 -0.51 3.48; H11 -2.52 -0.87 2.52; H12 -2.43 0.53 3.62; H13 -2.53 -1.12 4.29; N14 -0.07 0.18 2.29; H15 -0.38 1.15 2.39; H16 0.96 0.20 2.33; Ru(s) -0.28 -0.03 0.03; H(l) -3.62 2.11 2.63; H(l) 1.19 3.08 2.35"}, "run_times": ["a search for a fragment's layers with the learned potential PET-MAD (124 atoms): 1,649 s on 16 vCPUs (AMD EPYC).", "anneals by molecular dynamics, and relaxations with a learned potential, and not DFT (84 atoms): 85 s on one shared H100.", "relaxations with a learned potential, and not DFT, 2 runs (84 to 100 atoms): 1 s each on one shared H100.", "rev-vdW-DF2 relaxation of a slab in our DFT code, 8 runs (84 to 100 atoms): 66 to 608 s each on 16 vCPUs (AMD EPYC, Intel Xeon).", "rev-vdW-DF2 single point on a slab in our DFT code, with a search for lower electronic states, 3 runs (84 to 100 atoms): 29 to 391 s each on 16 vCPUs (AMD EPYC, Intel Xeon).", "a search for a fragment's poses with the learned potential PET-MAD (80 atoms): 494 s on 16 vCPUs (AMD EPYC).", "a search for a fragment's poses among spectators with the learned potential PET-MAD (100 atoms): 675 s on 16 vCPUs (Intel Xeon).", "r²SCAN+rVV10 single point on a slab in our DFT code, with a search for lower electronic states, 2 runs (84 to 100 atoms): 136 to 276 s each on 16 vCPUs (AMD EPYC, Intel Xeon).", "optB88-vdW single point on a slab in our DFT code, with a search for lower electronic states, 2 runs (84 to 100 atoms): 49 to 57 s each on 16 vCPUs (AMD EPYC).", "RPBE single point on a slab in our DFT code, with a search for lower electronic states, 2 runs (84 to 100 atoms): 37 to 44 s each on 16 vCPUs (AMD EPYC).", "rev-vdW-DF2 force constants of an adsorbate by finite differences in our DFT code, 3 runs (100 atoms): 755 to 1,077 s each on 16 vCPUs (AMD EPYC, Intel Xeon)."]}